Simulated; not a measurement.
{"material": "amorphous SiO₂/largely crystalline HfO₂ with an oxide layer of 75% Be and 25% Sr", "family": "dipole layers between amorphous silica and largely crystalline hafnia", "design": {"dopant": "Be", "codopant": "Sr", "share": 25}, "added_cations_1e14_per_cm2": {"Be": 5.44, "Sr": 1.81}, "method": "Learned potentials made this structure. NEP89 quenched the two films, and PET-MAD relaxed them, and then, with every mass set to 25 u, melted the middle of the stack at 5000 K, held it at 3200 K for 4.5 ps, cooled it to 1400 K in 9 ps and then to 100 K, and relaxed it. r²SCAN at 500 eV (PAW, Γ point, dipole correction) then relaxed it for up to 12 steps, towards 0.12 eV/Å. Atoms tagged 0 stayed where the potentials put them, and those tagged 2 moved as one body. The undoped stacks' and crystalline oxides' values were calculated beforehand in the DFT code, with the same PAW files. A threshold shift is the vacuum step of a blank, which is the same stack with a layer of HfO₂, less this stack's.", "check_against_measurements": "This method missed its check: for six elements, differences between mean shifts were 0.32 V off, where 0.25 was allowed and predicting no change gives 0.44. That supports a large change's direction, and not its size. The other quantities are unchecked. No measured shift was compared for Be. Measured with Sr alone, in other stacks: the most negative of five caps of unknown dose (Kirsch et al., Applied Physics Letters, 2008), whose shifts were 0.25 to 0.6 V in size (Sivasubramani et al., VLSI Symposium 2007).", "limits": "There is no silicon channel, gate metal or fixed charge, and the layer was put at the interface by hand. The potentials have no explicit long-range electrostatics. PET-MAD's energies favour large dipoles more than r²SCAN's do, so it probably exaggerates differences between layers. The slab's free faces can set its gap. The melt's height is fixed by an assumed volume for each oxide, which the added thickness mostly repeats.", "note": "This is one small glass. Its step scatters from glass to glass by 0.6 to 1.2 V, depending on the layer, so only the mean of many is a prediction. A state's shares are as the DFT code divides it among the atoms, and another division would give other shares.", "zero_of_the_shifts": "The blank only adds HfO₂ to HfO₂, which should shift nothing, yet its vacuum step lies 0.26 ± 0.05 V from that of the stack with no layer, for an unknown cause. So the zero of these shifts is unsure by about that much, and those from the blank were mostly more negative than the measured ones.", "threshold_shift_of_all_cells_V": {"mean": -0.321, "standard_error": 0.072, "cells": 128, "mean_from_the_stack_with_no_layer": -0.056}, "r2SCAN": {"vacuum_step_hafnia_less_silica_eV": -1.396, "slab_gap_eV": 3.847, "highest_filled_state_shares": {"Si": 0.01, "O": 0.92, "Hf": 0.01, "Sr": 0.01, "Be": 0.05}, "lowest_empty_state_shares": {"Si": 0.0, "O": 0.39, "Hf": 0.6, "Sr": 0.0, "Be": 0.0}, "threshold_shift_V": -0.132, "largest_force_left_eV_per_angstrom": 0.104, "dopants": {"Be": {"effective_coordination_number": 3.42, "oxygen_bond_angstrom": 1.599, "share_of_its_oxygens_on_Si": 0.71, "share_of_its_oxygens_on_Hf": 0.21}, "Sr": {"effective_coordination_number": 5.28, "oxygen_bond_angstrom": 2.54, "share_of_its_oxygens_on_Si": 0.73, "share_of_its_oxygens_on_Hf": 0.45}}, "Si_O_Si_bridges": 39, "oxygens_on_one_Si": 18, "O_O_bonds": 0}, "structure_from_the_learned_potentials": {"cell_angstrom": [10.5, 10.5, 28.0], "elements": "Si O O O O O O O O O Si O Si O O Si Si Si O O O O Si O O O O O Si O O Si O O O Si Si O O O O O O O O Si O Si O O Si Si Si O Si Si Si Si O O Si O O Si O O O Si O O Si O O O Hf Hf Hf O O Hf Hf O O O O Hf O O O Hf O O Hf O O O Hf O O Hf Hf Hf O Hf O O O O Hf O Hf O O O Hf Hf O O O O Hf O Hf O Hf O O O O Hf O O O O O O O Hf O O O O Hf Hf O Sr Be Be O Be Sr O O Be O Be Be O O O", "tags": "1011111110001011000010010010010011111100010010001011111110001100110001112112111111112222111212121212212112212222211121222121221212221121112112221111111111111111", "positions_angstrom": [[6.814, 4.476, 11.68], [1.604, 3.578, 8.583], [8.939, 1.76, 9.449], [0.13, 3.278, 10.717], [9.762, 7.138, 12.874], [8.3, 9.792, 9.869], [7.639, 8.487, 12.13], [5.864, 4.818, 10.389], [5.833, 9.201, 10.325], [5.848, 6.997, 8.946], [1.526, 3.075, 7.05], [8.261, 9.441, 5.319], [9.269, 2.468, 10.847], [1.726, 1.472, 6.985], [1.976, 3.632, 17.054], [2.404, 0.188, 15.819], [8.939, 3.014, 5.965], [4.393, 4.19, 6.992], [9.164, 0.213, 7.442], [5.529, 4.785, 5.934], [4.41, 0.938, 10.528], [5.599, 0.946, 6.148], [9.341, 0.075, 5.824], [0.238, 9.543, 12.616], [7.541, 5.536, 7.503], [2.897, 3.779, 6.386], [4.213, 2.094, 12.88], [0.413, 10.182, 5.562], [8.28, 0.438, 8.762], [2.528, 1.05, 14.553], [4.138, 5.215, 8.225], [7.196, 8.347, 5.951], [1.53, 5.295, 10.634], [1.689, 9.28, 15.795], [0.636, 10.21, 10.108], [0.592, 0.264, 11.645], [1.642, 9.166, 9.379], [5.978, 3.971, 12.996], [1.435, 9.415, 7.802], [3.192, 10.084, 5.914], [8.231, 4.339, 5.262], [9.74, 1.25, 11.88], [5.116, 2.912, 7.688], [6.744, 0.899, 8.477], [8.038, 7.26, 9.885], [7.1, 5.345, 5.944], [7.702, 2.66, 6.989], [7.386, 6.855, 8.447], [3.122, 9.297, 10.039], [7.171, 6.848, 5.263], [1.555, 3.782, 10.176], [4.871, 5.846, 9.551], [3.406, 1.752, 11.533], [8.008, 3.406, 11.303], [4.545, 10.016, 9.762], [7.954, 2.987, 15.254], [7.366, 8.667, 10.568], [1.708, 10.411, 6.546], [7.702, 8.119, 7.481], [9.097, 1.572, 5.173], [1.975, 4.508, 15.607], [2.237, 3.586, 14.372], [4.488, 10.1, 8.143], [6.295, 1.896, 7.286], [1.327, 7.614, 9.674], [2.016, 0.97, 11.87], [5.653, 8.899, 5.969], [4.717, 10.113, 6.534], [10.487, 3.394, 6.476], [2.887, 3.086, 10.765], [2.164, 6.744, 10.801], [3.767, 6.54, 10.498], [4.749, 5.87, 22.826], [3.636, 7.95, 17.013], [4.694, 6.16, 16.749], [6.188, 9.373, 21.3], [0.095, 2.47, 17.2], [8.001, 4.534, 14.708], [9.437, 9.217, 15.576], [7.703, 0.449, 18.707], [2.374, 7.688, 18.641], [3.749, 0.325, 16.818], [6.773, 2.386, 19.125], [3.012, 5.757, 15.7], [2.308, 5.872, 22.775], [0.938, 2.372, 21.294], [10.0, 9.372, 22.826], [5.073, 0.623, 21.008], [4.748, 4.229, 17.517], [5.245, 2.3, 17.018], [8.773, 9.078, 18.38], [10.322, 7.622, 21.012], [5.036, 9.329, 17.642], [5.074, 7.621, 21.013], [8.185, 5.978, 17.047], [10.324, 4.123, 21.01], [10.395, 9.547, 17.156], [2.308, 2.372, 22.768], [6.068, 5.876, 15.214], [8.854, 4.121, 22.403], [6.191, 2.372, 21.305], [7.613, 4.266, 18.67], [10.0, 5.872, 22.826], [7.598, 7.445, 18.681], [3.687, 9.415, 19.092], [5.074, 4.121, 21.012], [2.349, 0.62, 20.813], [0.469, 5.154, 15.862], [0.939, 5.873, 21.3], [2.308, 9.376, 22.773], [3.601, 4.12, 22.401], [7.559, 2.375, 22.782], [7.602, 4.118, 20.819], [6.323, 0.467, 17.226], [2.989, 4.122, 18.778], [10.245, 5.772, 17.751], [7.601, 0.627, 20.819], [1.263, 2.331, 19.162], [7.6, 7.622, 20.818], [4.749, 9.371, 22.824], [3.602, 0.62, 22.398], [9.547, 3.817, 18.164], [6.188, 5.871, 21.302], [7.102, 1.996, 14.295], [3.603, 7.62, 22.402], [7.558, 9.375, 22.773], [6.412, 9.328, 19.223], [2.351, 4.124, 20.814], [3.649, 6.054, 18.669], [8.853, 7.621, 22.402], [10.002, 2.37, 22.823], [10.322, 0.621, 21.008], [7.156, 3.213, 16.733], [9.451, 2.428, 15.555], [4.749, 2.369, 22.827], [3.897, 2.2, 18.691], [1.168, 9.493, 19.098], [2.534, 0.667, 18.784], [7.559, 5.873, 22.775], [9.443, 0.951, 17.883], [6.38, 5.786, 19.183], [2.351, 7.622, 20.818], [0.938, 9.372, 21.298], [8.854, 0.621, 22.403], [8.97, 6.034, 19.286], [0.968, 7.335, 14.676], [6.669, 5.131, 13.884], [0.315, 8.022, 12.261], [4.692, 2.595, 15.185], [8.334, 7.069, 12.465], [8.548, 10.301, 13.704], [1.785, 7.417, 12.206], [6.128, 7.684, 17.236], [7.494, 5.583, 15.757], [7.339, 5.827, 12.46], [5.558, 2.594, 13.767], [3.279, 2.384, 14.259], [1.258, 5.704, 19.115], [1.337, 0.813, 17.004], [0.621, 7.572, 17.428]]}, "structure_after_r2SCAN": {"cell_angstrom": [10.5, 10.5, 28.0], "elements": "Si O O O O O O O O O Si O Si O O Si Si Si O O O O Si O O O O O Si O O Si O O O Si Si O O O O O O O O Si O Si O O Si Si Si O Si Si Si Si O O Si O O Si O O O Si O O Si O O O Hf Hf Hf O O Hf Hf O O O O Hf O O O Hf O O Hf O O O Hf O O Hf Hf Hf O Hf O O O O Hf O Hf O O O Hf Hf O O O O Hf O Hf O Hf O O O O Hf O O O O O O O Hf O O O O Hf Hf O Sr Be Be O Be Sr O O Be O Be Be O O O", "tags": "1011111110001011000010010010010011111100010010001011111110001100110001112112111111112222111212121212212112212222211121222121221212221121112112221111111111111111", "positions_angstrom": [[6.805, 4.362, 11.662], [1.604, 3.578, 8.583], [8.979, 1.737, 9.432], [0.158, 3.214, 10.739], [9.75, 7.037, 12.841], [8.274, 9.783, 9.874], [7.612, 8.372, 12.124], [5.855, 4.796, 10.399], [5.823, 9.173, 10.34], [5.848, 6.997, 8.946], [1.526, 3.075, 7.05], [8.261, 9.441, 5.319], [9.292, 2.409, 10.847], [1.726, 1.472, 6.985], [2.027, 3.13, 17.063], [2.533, -0.394, 15.756], [8.939, 3.014, 5.965], [4.393, 4.19, 6.992], [9.164, 0.213, 7.442], [5.529, 4.785, 5.934], [4.375, 0.909, 10.465], [5.599, 0.946, 6.148], [9.341, 0.075, 5.824], [0.224, 9.476, 12.601], [7.541, 5.536, 7.503], [2.897, 3.779, 6.386], [4.241, 1.864, 12.856], [0.413, 10.182, 5.562], [8.28, 0.438, 8.762], [2.758, 0.419, 14.467], [4.138, 5.215, 8.225], [7.196, 8.347, 5.951], [1.541, 5.249, 10.646], [1.793, 8.707, 15.74], [0.624, 10.148, 10.104], [0.57, 0.202, 11.636], [1.637, 9.12, 9.368], [6.023, 3.729, 12.961], [1.435, 9.415, 7.802], [3.192, 10.084, 5.914], [8.231, 4.339, 5.262], [9.725, 1.18, 11.874], [5.116, 2.912, 7.688], [6.744, 0.899, 8.477], [8.051, 7.238, 9.879], [7.1, 5.345, 5.944], [7.702, 2.66, 6.989], [7.386, 6.855, 8.447], [3.119, 9.239, 10.025], [7.171, 6.848, 5.263], [1.568, 3.738, 10.183], [4.877, 5.834, 9.55], [3.388, 1.675, 11.51], [8.02, 3.345, 11.246], [4.537, 9.971, 9.751], [8.023, 2.576, 15.194], [7.36, 8.638, 10.567], [1.708, 10.411, 6.546], [7.702, 8.119, 7.481], [9.097, 1.572, 5.173], [2.038, 3.967, 15.596], [2.221, 2.952, 14.419], [4.488, 10.1, 8.143], [6.295, 1.896, 7.286], [1.333, 7.558, 9.643], [1.986, 0.924, 11.861], [5.653, 8.899, 5.969], [4.717, 10.113, 6.534], [10.487, 3.394, 6.476], [2.896, 3.046, 10.79], [2.163, 6.707, 10.784], [3.77, 6.515, 10.502], [4.899, 5.283, 22.8], [3.733, 7.397, 16.987], [4.78, 5.609, 16.733], [6.338, 8.786, 21.273], [0.174, 1.898, 17.113], [8.128, 4.125, 14.671], [9.516, 8.764, 15.551], [7.825, -0.126, 18.673], [2.496, 7.128, 18.611], [3.85, -0.254, 16.79], [6.916, 1.808, 19.088], [3.114, 5.178, 15.65], [2.457, 5.285, 22.749], [1.087, 1.785, 21.268], [10.15, 8.785, 22.8], [5.223, 0.036, 20.982], [4.829, 3.675, 17.494], [5.36, 1.766, 16.983], [8.9, 8.511, 18.348], [10.472, 7.035, 20.985], [5.149, 8.772, 17.624], [5.224, 7.034, 20.987], [8.364, 5.531, 17.01], [10.473, 3.536, 20.984], [10.515, 8.991, 17.115], [2.457, 1.785, 22.741], [6.188, 5.419, 15.24], [9.004, 3.533, 22.377], [6.341, 1.785, 21.278], [7.761, 3.695, 18.667], [10.15, 5.284, 22.8], [7.727, 6.883, 18.649], [3.816, 8.848, 19.078], [5.223, 3.534, 20.986], [2.499, 0.032, 20.786], [0.54, 4.633, 15.802], [1.088, 5.286, 21.274], [2.457, 8.788, 22.747], [3.751, 3.532, 22.374], [7.708, 1.788, 22.756], [7.751, 3.53, 20.793], [6.445, -0.084, 17.191], [3.102, 3.555, 18.751], [10.381, 5.216, 17.733], [7.751, 0.04, 20.793], [1.374, 1.734, 19.126], [7.75, 7.034, 20.792], [4.898, 8.784, 22.797], [3.751, 0.033, 22.372], [9.667, 3.253, 18.09], [6.338, 5.284, 21.276], [7.126, 1.666, 14.203], [3.752, 7.033, 22.375], [7.708, 8.788, 22.747], [6.542, 8.767, 19.195], [2.501, 3.536, 20.788], [3.766, 5.499, 18.648], [9.002, 7.034, 22.376], [10.152, 1.783, 22.797], [10.472, 0.034, 20.982], [7.244, 2.748, 16.686], [9.48, 1.9, 15.487], [4.899, 1.782, 22.8], [4.012, 1.631, 18.645], [1.298, 8.935, 19.061], [2.638, 0.104, 18.743], [7.708, 5.286, 22.749], [9.561, 0.392, 17.837], [6.517, 5.2, 19.148], [2.5, 7.034, 20.791], [1.088, 8.785, 21.272], [9.004, 0.034, 22.376], [9.094, 5.44, 19.265], [0.976, 6.792, 14.593], [6.777, 4.802, 13.889], [0.317, 7.961, 12.304], [4.757, 2.124, 15.181], [8.311, 6.951, 12.447], [8.614, 10.041, 13.768], [1.775, 7.354, 12.2], [6.22, 7.116, 17.255], [7.629, 5.149, 15.751], [7.358, 5.658, 12.522], [5.59, 2.309, 13.722], [3.358, 1.849, 14.26], [1.384, 5.148, 19.105], [1.457, 0.272, 16.913], [0.742, 7.013, 17.397]]}, "run_times": ["melt and quench of 2 cells with the learned potential PET-MAD, 64 runs (160 atoms): 2,404 to 5,234 s each on 4 vCPUs (AMD EPYC, Intel Xeon).", "r²SCAN relaxation, 128 runs (160 atoms): 104 to 851 s each on 16 vCPUs (AMD EPYC, Intel Xeon).", "HSE06 single point, 4 runs (160 atoms): 372 to 573 s each on 16 vCPUs (AMD EPYC, Intel Xeon)."]}